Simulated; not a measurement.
{"formula": "Er2CuGe4O12", "space_group": "P-1", "property": "relaxed structure and formation energy", "method": {"name": "r²SCAN", "program": "our DFT code", "known_error": "On compounds of trivalent lanthanides with 4f in the core in our tests, it missed measured volumes by 1.5% and five formation enthalpies by 0.1 eV per atom on average. Its competing phases and elements may have used any of our builds. Put on one zero, their energies agreed within 0.13 meV per atom in nine of ten, but about one magnetic run in fifty ended in another state."}, "notes": ["A learned potential took the relaxation's first steps, and DFT finished it. No distortion of lower symmetry was looked for, except any that an order of spins or orbitals brings, so the crystal may be unstable against one.", "The hull is built from a list of measured and predicted phases of these elements, in the same method. Most of those were relaxed by a learned potential and then loosely by DFT, which in a few left the potential's cell as it was.", "A label such as Ge1 counts that element's sites, in the structure's order.", "Our list of phases has no other structure of this formula, so none was compared.", "Er is calculated as trivalent, with its 4f electrons held in the core, so their moment and levels are left out. Its PAW file is pslibrary's, regenerated with an added f projector that was set by agreement with VASP.", "Holding 4f in the core leaves false steps in formation energy from one lanthanide to the next. In our tests against measurement, and relative to La₂O₃, the sesquioxides in plain r²SCAN are bound too weakly by 0.4 eV for each Pr, 0.25 for Nd and 0.1 for Sm, and too strongly by up to 0.1 for Tb to Er and 0.2 for Tm. Gd's and Lu's, with 4f in the valence, are 0.15 and 0.2 too weak on that scale. The steps are smaller in alloys. The energy above the hull mostly cancels these steps. A frozen 4f shell overstates the lanthanides' contraction. In our r²SCAN tests against measured cells, insulators' volumes were typically 2% too large with Pr or Nd and 1 to 2% too small with Dy to Tm, against 0.5% too large with Y, La or Lu.", "r²SCAN can choose the wrong magnetic order, or give one to a crystal that really has none."], "caution": "Some of these results are doubtful; see the notes after them.", "values": {"formation_energy_eV_per_atom": -2.306, "energy_above_hull_meV_per_atom": 29, "band_gap_eV": 1.94, "gap_is_direct": false, "least_direct_gap_eV": 2.21, "density_g_per_cm3": 5.93, "volume_Å3_per_atom": 12.99, "magnetic_order_without_4f_moments": "ferromagnetic", "kind_of_order_is_decided_in_this_method": false, "net_moment_without_4f_moments_μB_per_formula_unit": 1.0, "dimensions_of_bonding": 3, "is_polar": false, "nearest_neighbours_Å": {"Ge–O": 1.73, "Cu–O": 1.95, "Er–O": 2.22}, "neighbours": {"Er": "7 O at 2.22 to 2.53 Å", "Cu": "6 O (2 at 1.95, 2 at 1.96 and 2 at 2.79 Å) [CuO₄ square, angles 84 to 96°]", "Ge1 and Ge2": "4 O at 1.73 to 1.80 Å [GeO₄ tetrahedron, angles 91 to 118°]", "O1 and O2": "1 Ge at 1.73 to 1.74 Å and 2 Er at 2.24 to 2.33 Å", "O3 and O4": "1 Ge at 1.73 Å, 1 Cu at 1.95 to 1.96 Å (Ge–O–Cu 132 to 137°) and 1 Er at 2.22 to 2.29 Å", "O5": "2 Ge at 1.76 and 1.77 Å (124° apart) and 1 Cu at 2.79 Å", "O6": "2 Ge at 1.78 and 1.80 Å (140° apart) and 1 Er at 2.53 Å"}, "shortest_distances_of_other_pairs_Å": {"Ge–Ge": 3.11, "Er–Ge": 3.24, "Er–Cu": 3.26, "Cu–Ge": 3.37, "Er–Er": 3.59}, "lowest_mixture_of_other_formulas": [{"formula": "Er2Ge2O7", "space_group": "Fd-3m", "share_of_atoms": 0.579, "formation_energy_eV_per_atom": -2.901, "structure_is_by_analogy": true}, {"formula": "GeO2", "space_group": "P4_2/mnm", "share_of_atoms": 0.316, "formation_energy_eV_per_atom": -1.818, "structure_is_from": "the Materials Project"}, {"formula": "CuO", "space_group": "C2/c", "share_of_atoms": 0.105, "formation_energy_eV_per_atom": -0.771, "structure_is_from": "the Materials Project"}], "energy_above_that_mixture_meV_per_atom": 29}, "measured": ["Measured at an unlisted temperature: a = 4.907 Å, b = 7.159 Å, c = 7.920 Å, α = 66.26°, β = 86.93° and γ = 77.35° (Cascales et al., Chemistry of Materials 12, 3369, 2000; COD 4002224). The relaxed volume is 0.6% smaller. In the measured cell, the relaxed fractional coordinates put every atom within 0.09 Å of its measured place.", "Measured: volume 13.07 Å³/atom (diffraction)."], "structure": {"cell": {"a": 4.923, "b": 7.14, "c": 7.844, "alpha": 66.59, "beta": 87.34, "gamma": 77.51}, "sites": [["Er", "2i", 0.0467, 0.7687, 0.4529], ["Cu", "1a", 0, 0, 0], ["Ge", "2i", 0.4197, 0.3821, 0.7932], ["Ge", "2i", 0.4612, 0.1644, 0.2247], ["O", "2i", 0.2169, 0.4235, 0.6024], ["O", "2i", 0.2257, 0.065, 0.3903], ["O", "2i", 0.2481, 0.0109, 0.7963], ["O", "2i", 0.2524, 0.7734, 0.1941], ["O", "2i", 0.2673, 0.3032, 0.0103], ["O", "2i", 0.409, 0.6574, 0.712]], "relaxed_in": "r²SCAN", "before_relaxation": {"source": "a measured one from the Crystallography Open Database", "space_group": "P-1", "cell": {"a": 4.907, "b": 7.159, "c": 7.92, "alpha": 66.26, "beta": 86.93, "gamma": 77.35}, "sites": [["Er", "2i", 0.0435, 0.7695, 0.45], ["Cu", "1a", 0, 0, 0], ["Ge", "2i", 0.4196, 0.3839, 0.7927], ["Ge", "2i", 0.4586, 0.1675, 0.2215], ["O", "2i", 0.213, 0.4271, 0.606], ["O", "2i", 0.2291, 0.0634, 0.3916], ["O", "2i", 0.2462, 0.0005, 0.8003], ["O", "2i", 0.2603, 0.7758, 0.1929], ["O", "2i", 0.2688, 0.3029, 0.0072], ["O", "2i", 0.4227, 0.6529, 0.7202]]}}, "notes_on_the_results": {"notes": ["Another state ties with parallel spins, which are shown by convention.", "Through its 7 O, Er shares edges with 2 Er, 1 Cu and 1 Ge, and corners with 6 Ge. Through its 6 O, Cu shares edges with 2 Er, and corners with 8 Ge. Through its 4 O, Ge1 shares an edge with 1 Er, and corners with 2 Er, 2 Cu and 2 Ge (Ge–O–Ge 124 to 140°). Through its 4 O, Ge2 shares corners with 4 Er, 2 Cu and 2 Ge (Ge–O–Ge 124 to 140°).", "The formation energy is relative to hcp Er (taken without spin, though weak 5d moments would lower that metal by about 20 meV per atom in r²SCAN with 4f frozen), fcc Cu, diamond Ge and O₂ molecules.", "The Er₂Ge₂O₇ in the mixture lies 16 meV per atom below a measured form, which is in space group P4_12_12 (COD 1528082).", "The relaxed crystal is itself among the listed phases, one from the Materials Project, and the Materials Project or the COD lists a sample in its space group.", "The magnetic order is undecided, since the lowest states are too close to rank with confidence.", "The gap depends on the order: in r²SCAN and on the same k-points, another state, with opposed spins and no net moment, has a gap that is 0.08 eV wider.", "The band gap runs from the top of the valence bands at a point near k = (0.42, 0.7, 0.32) in the majority spin to the bottom of the conduction bands at the zone-boundary point k = (0.5, 0, 0) in the other. The least direct gap within one spin lies at a point near k = (−0.12, 0.14, 0.47). Here k is in the reciprocal axes of the conventional cell.", "Without a U, the gap in r²SCAN of a compound with moments on an open d shell can be several times too narrow."]}, "run_times": {"relaxation_and_ground_state": ["Our DFT code, r²SCAN single point, 16 runs (spin-polarised): from 9 s (19 atoms, 48 k-points, light settings) to 39 s (19 atoms, 192 k-points) on 16 vCPUs (AMD EPYC), summing to 4.8 min.", "Our DFT code, r²SCAN single point (19 atoms, 45 k-points, light settings): 12 s on 4 vCPUs (AMD EPYC).", "Our DFT code, r²SCAN relaxation (19 atoms, 45 k-points, spin-polarised, 7 steps): 20 s on 16 vCPUs (AMD EPYC).", "Our DFT code, r²SCAN single point with band energies, 3 runs (19 atoms, 192 k-points, spin-polarised): from 30 s (bands at 30 k-points) to 61 s (bands at 169 k-points) on 16 vCPUs (AMD EPYC), summing to 2.1 min.", "Together these used 1.9 vCPU-hours."]}}